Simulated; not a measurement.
{"material": "amorphous SiO₂/largely crystalline HfO₂ with an oxide layer of 50% B and 50% Ca, at 10.9×10¹⁴ cations/cm²", "family": "thinner and thicker dipole layers between amorphous silica and largely crystalline hafnia", "design": {"dopant": "B", "codopant": "Ca", "share": 50, "cations": 12}, "added_cations_1e14_per_cm2": {"B": 5.44, "Ca": 5.44}, "method": "Learned potentials made this structure. NEP89 quenched the two films, and PET-MAD relaxed them, and then, with every mass set to 25 u, melted the middle of the stack at 5000 K, held it at 3200 K for 4.5 ps, cooled it to 1400 K in 9 ps and then to 100 K, and relaxed it. r²SCAN at 500 eV (PAW, Γ point, dipole correction) then relaxed it for up to 12 steps, towards 0.12 eV/Å. Atoms tagged 0 stayed where the potentials put them, and those tagged 2 moved as one body. The undoped stacks' and crystalline oxides' values were calculated beforehand in the DFT code, with the same PAW files. A threshold shift is the vacuum step of a blank, which is the same stack with a layer of HfO₂, less this stack's. The blank's layer has as many cations as this one. What HSE06 adds to the blank is taken from a blank with eight. No cell was tested for whether bonds still join the silica to the hafnia.", "check_against_measurements": "At this dose the method failed its check. With La, Al and Y, mean shifts from the blank were 0.37 V off, where predicting no shift gives 0.29, though the three came out in the measured order. From the stack with no layer, which wasn't the check's zero, they were 0.20 V off. The measured values were interpolated or scaled from other doses, and the other elements and quantities are unchecked at this one. No measured shift was compared for B. No measured shift was compared for Ca.", "limits": "There is no silicon channel, gate metal or fixed charge, and the layer was put at the interface by hand. The potentials have no explicit long-range electrostatics. PET-MAD's energies favour large dipoles more than r²SCAN's do, so it probably exaggerates differences between layers. The slab's free faces can set its gap. The melt's height is fixed by an assumed volume for each oxide, which the added thickness mostly repeats.", "note": "This is one small glass. Its step scatters from glass to glass by 0.6 to 1.2 V, depending on the layer, so only the mean of many is a prediction. A state's shares are as the DFT code divides it among the atoms, and another division would give other shares.", "zero_of_the_shifts": "The blank only adds HfO₂ to HfO₂, which should shift nothing, yet its vacuum step lies 0.41 ± 0.05 V from that of the stack with no layer, for an unknown cause. So the zero of these shifts is unsure by about that much, and those from the blank were mostly more negative than the measured ones.", "threshold_shift_of_all_cells_V": {"mean": -0.853, "standard_error": 0.074, "cells": 128, "mean_from_the_stack_with_no_layer": -0.443}, "r2SCAN": {"vacuum_step_hafnia_less_silica_eV": -1.155, "slab_gap_eV": 4.12, "highest_filled_state_shares": {"O": 0.95, "Si": 0.03, "Hf": 0.0, "Ca": 0.02, "B": 0.0}, "lowest_empty_state_shares": {"O": 0.4, "Si": 0.0, "Hf": 0.6, "Ca": 0.0, "B": 0.0}, "threshold_shift_V": -0.243, "largest_force_left_eV_per_angstrom": 0.105, "dopants": {"B": {"effective_coordination_number": 2.77, "oxygen_bond_angstrom": 1.351, "share_of_its_oxygens_on_Si": 0.0, "share_of_its_oxygens_on_Hf": 0.6}, "Ca": {"effective_coordination_number": 5.08, "oxygen_bond_angstrom": 2.365, "share_of_its_oxygens_on_Si": 0.35, "share_of_its_oxygens_on_Hf": 0.39}}, "Si_O_Si_bridges": 46, "oxygens_on_one_Si": 5, "O_O_bonds": 0}, "structure_from_the_learned_potentials": {"cell_angstrom": [10.5, 10.5, 30.0], "elements": "O Si O O O Si Si Si Si O O Si O O Si O O Si O O O Si O O O O O Si Si Si O O O O O Si O Si O Si O O O Si Si O O O Si Si O O Si O Si O O O O O O Si O O Si O O O O O O Si Hf O O Hf O Hf O Hf O O Hf O Hf O O O O O Hf Hf Hf O O Hf O O O Hf O Hf O Hf O O O O Hf Hf Hf Hf O Hf O O O Hf O O O O O Hf O Hf O O O O Hf O O O O Hf O O O O O Hf O O O O O Ca O B O B O O O O O B O Ca O Ca O Ca Ca B B Ca B O O", "tags": "000101101000011110101101111000110100010111000001100111101000011001010111222211211122221111112221221122221111221112222112212122111112211121222211111111111111111111111111111", "positions_angstrom": [[9.705, 2.914, 5.44], [5.353, 4.503, 6.85], [2.316, 9.972, 5.964], [6.14, 3.732, 10.747], [0.91, 6.389, 7.78], [9.153, 7.35, 12.251], [5.688, 0.0, 11.825], [0.956, 6.766, 6.181], [1.594, 7.175, 11.811], [6.154, 0.969, 8.046], [7.594, 1.298, 5.878], [10.492, 2.656, 8.59], [0.578, 3.699, 7.494], [7.651, 8.884, 9.92], [4.867, 2.732, 11.001], [1.512, 7.273, 10.181], [1.845, 10.18, 10.492], [9.18, 1.547, 6.216], [5.382, 10.125, 10.236], [6.654, 5.392, 6.471], [1.126, 3.816, 11.873], [2.4, 10.054, 11.994], [1.204, 1.643, 8.968], [1.77, 0.662, 13.018], [7.521, 3.543, 14.712], [5.453, 1.722, 12.142], [8.974, 4.11, 12.307], [7.882, 5.614, 7.476], [3.874, 9.891, 6.501], [2.011, 6.292, 8.966], [0.177, 6.789, 12.496], [6.321, 6.361, 10.033], [5.508, 2.968, 6.333], [2.621, 5.946, 12.105], [10.183, 0.298, 5.867], [0.75, 9.684, 6.43], [4.953, 0.424, 5.798], [7.655, 7.295, 9.73], [9.308, 1.839, 7.815], [2.429, 4.548, 11.302], [9.762, 0.058, 10.028], [3.678, 3.598, 11.631], [0.666, 5.363, 5.358], [6.073, 1.426, 6.48], [3.725, 6.947, 6.663], [9.153, 5.271, 6.632], [5.13, 4.514, 8.471], [2.263, 4.856, 9.702], [10.124, 3.309, 11.582], [10.303, 4.247, 6.173], [4.221, 5.457, 6.206], [9.913, 3.236, 9.977], [0.762, 0.114, 9.391], [2.446, 0.923, 15.968], [6.314, 4.803, 9.549], [3.804, 10.355, 8.065], [9.198, 8.981, 12.044], [2.442, 7.147, 5.727], [4.506, 8.368, 6.426], [0.769, 9.697, 8.063], [0.193, 8.203, 5.964], [8.532, 9.892, 10.858], [7.455, 0.453, 11.428], [7.91, 7.113, 8.127], [4.909, 0.551, 9.015], [2.091, 8.541, 12.487], [7.689, 4.542, 8.698], [4.361, 1.935, 9.702], [3.37, 6.848, 8.26], [3.944, 10.342, 12.177], [8.76, 6.736, 10.774], [0.436, 1.364, 13.662], [0.962, 6.553, 24.204], [0.954, 2.551, 22.636], [0.962, 5.076, 22.82], [4.46, 1.299, 24.216], [9.565, 9.034, 20.996], [2.68, 5.11, 19.37], [2.712, 5.402, 24.636], [0.968, 2.395, 20.427], [4.394, 1.08, 18.965], [9.717, 3.796, 20.916], [6.21, 3.962, 23.11], [6.212, 0.151, 24.642], [0.959, 1.296, 24.216], [7.958, 10.33, 22.822], [10.231, 0.359, 14.721], [4.268, 3.908, 18.926], [6.295, 6.485, 20.108], [2.823, 9.005, 20.946], [8.096, 2.421, 20.481], [4.558, 7.651, 20.438], [7.961, 6.552, 24.206], [4.457, 7.8, 22.628], [0.96, 10.331, 22.814], [0.387, 1.36, 16.394], [2.709, 2.593, 24.59], [7.956, 2.552, 22.63], [2.68, 6.821, 16.051], [0.958, 7.648, 20.53], [6.213, 7.842, 24.584], [7.96, 1.301, 24.214], [4.461, 10.327, 22.827], [2.71, 3.961, 23.114], [2.596, 1.254, 20.708], [4.432, 8.95, 18.886], [2.678, 3.768, 20.972], [4.296, 9.841, 15.993], [6.21, 9.214, 23.112], [9.709, 9.217, 23.1], [9.699, 10.317, 19.299], [2.76, 10.264, 19.304], [1.016, 6.358, 18.902], [4.461, 6.547, 24.211], [2.704, 7.845, 24.581], [9.703, 2.597, 24.592], [7.956, 7.802, 22.621], [9.888, 5.132, 19.221], [2.761, 6.498, 20.814], [9.711, 5.407, 24.634], [4.46, 5.076, 22.821], [7.85, 0.935, 19.18], [9.711, 7.848, 24.571], [4.334, 2.51, 20.353], [4.457, 2.548, 22.631], [2.709, 9.213, 23.106], [5.758, 7.207, 16.489], [0.916, 9.162, 19.298], [1.016, 3.86, 18.973], [6.225, 8.89, 21.025], [7.828, 7.699, 20.575], [9.712, 0.153, 24.632], [6.211, 5.401, 24.634], [9.609, 6.496, 20.628], [0.885, 1.13, 18.644], [4.094, 7.917, 17.12], [2.706, 0.15, 24.635], [8.415, 8.498, 18.751], [7.96, 5.08, 22.819], [0.963, 7.802, 22.617], [6.207, 2.593, 24.585], [9.708, 3.964, 23.115], [6.232, 3.146, 20.849], [9.826, 1.241, 20.759], [8.602, 6.246, 17.962], [8.273, 6.928, 13.508], [2.452, 9.484, 17.337], [6.096, 0.72, 17.449], [0.714, 2.586, 14.698], [1.544, 6.279, 15.884], [7.036, 3.099, 17.01], [8.673, 9.59, 16.534], [5.784, 1.99, 15.375], [4.022, 6.48, 18.582], [9.675, 10.313, 17.176], [9.439, 2.714, 16.915], [0.456, 5.705, 15.719], [8.326, 3.118, 17.521], [6.062, 9.777, 13.207], [6.882, 8.335, 14.735], [10.022, 1.817, 12.356], [9.264, 4.99, 14.361], [8.344, 3.704, 18.797], [4.241, 0.883, 14.249], [6.062, 5.327, 18.139], [3.038, 10.288, 16.412], [8.638, 7.59, 17.704], [7.616, 2.33, 12.822], [6.763, 2.876, 15.589], [7.53, 10.087, 16.103], [8.849, 8.157, 16.473]]}, "structure_after_r2SCAN": {"cell_angstrom": [10.5, 10.5, 30.0], "elements": "O Si O O O Si Si Si Si O O Si O O Si O O Si O O O Si O O O O O Si Si Si O O O O O Si O Si O Si O O O Si Si O O O Si Si O O Si O Si O O O O O O Si O O Si O O O O O O Si Hf O O Hf O Hf O Hf O O Hf O Hf O O O O O Hf Hf Hf O O Hf O O O Hf O Hf O Hf O O O O Hf Hf Hf Hf O Hf O O O Hf O O O O O Hf O Hf O O O O Hf O O O O Hf O O O O O Hf O O O O O Ca O B O B O O O O O B O Ca O Ca O Ca Ca B B Ca B O O", "tags": "000101101000011110101101111000110100010111000001100111101000011001010111222211211122221111112221221122221111221112222112212122111112211121222211111111111111111111111111111", "positions_angstrom": [[9.705, 2.914, 5.44], [5.353, 4.503, 6.85], [2.316, 9.972, 5.964], [6.132, 3.743, 10.743], [0.91, 6.389, 7.78], [9.159, 7.357, 12.223], [5.719, 0.008, 11.796], [0.956, 6.766, 6.181], [1.6, 7.18, 11.802], [6.154, 0.969, 8.046], [7.594, 1.298, 5.878], [10.492, 2.656, 8.59], [0.578, 3.699, 7.494], [7.657, 8.891, 9.915], [4.868, 2.741, 10.988], [1.518, 7.279, 10.176], [1.89, 10.175, 10.466], [9.18, 1.547, 6.216], [5.394, 10.118, 10.218], [6.654, 5.392, 6.471], [1.121, 3.804, 11.858], [2.441, 10.049, 11.968], [1.204, 1.643, 8.968], [1.834, 0.699, 12.964], [7.494, 3.687, 14.666], [5.457, 1.721, 12.117], [8.967, 4.061, 12.309], [7.882, 5.614, 7.476], [3.874, 9.891, 6.501], [2.011, 6.292, 8.966], [0.18, 6.8, 12.48], [6.33, 6.366, 10.035], [5.508, 2.968, 6.333], [2.616, 5.942, 12.106], [10.183, 0.298, 5.867], [0.75, 9.684, 6.43], [4.953, 0.424, 5.798], [7.66, 7.303, 9.723], [9.308, 1.839, 7.815], [2.422, 4.545, 11.299], [9.79, 0.047, 10.032], [3.675, 3.596, 11.628], [0.666, 5.363, 5.358], [6.073, 1.426, 6.48], [3.725, 6.947, 6.663], [9.153, 5.271, 6.632], [5.13, 4.514, 8.471], [2.262, 4.857, 9.701], [10.12, 3.286, 11.567], [10.303, 4.247, 6.173], [4.221, 5.457, 6.206], [9.909, 3.247, 9.964], [0.782, 0.112, 9.389], [2.511, 1.041, 15.899], [6.316, 4.81, 9.546], [3.804, 10.355, 8.065], [9.182, 8.988, 12.04], [2.442, 7.147, 5.727], [4.506, 8.368, 6.426], [0.769, 9.697, 8.063], [0.193, 8.203, 5.964], [8.54, 9.904, 10.844], [7.47, 0.488, 11.377], [7.91, 7.113, 8.127], [4.909, 0.551, 9.015], [2.091, 8.55, 12.476], [7.689, 4.542, 8.698], [4.356, 1.933, 9.699], [3.37, 6.848, 8.26], [3.987, 10.3, 12.17], [8.781, 6.744, 10.747], [0.476, 1.36, 13.604], [1.004, 6.582, 24.084], [0.996, 2.579, 22.516], [1.004, 5.105, 22.7], [4.502, 1.328, 24.096], [9.592, 9.066, 20.873], [2.712, 5.159, 19.25], [2.753, 5.431, 24.516], [1.001, 2.446, 20.31], [4.446, 1.138, 18.862], [9.759, 3.839, 20.795], [6.251, 3.991, 22.99], [6.254, 0.179, 24.522], [1.0, 1.324, 24.096], [8.0, 10.358, 22.702], [10.316, 0.333, 14.663], [4.308, 3.971, 18.815], [6.318, 6.528, 19.969], [2.871, 9.044, 20.833], [8.134, 2.459, 20.367], [4.591, 7.697, 20.319], [8.002, 6.58, 24.087], [4.498, 7.828, 22.508], [1.002, 10.36, 22.694], [0.422, 1.399, 16.334], [2.75, 2.621, 24.47], [7.997, 2.581, 22.51], [2.688, 6.99, 15.863], [0.989, 7.69, 20.413], [6.254, 7.87, 24.464], [8.001, 1.329, 24.094], [4.503, 10.356, 22.707], [2.752, 3.989, 22.994], [2.627, 1.302, 20.591], [4.467, 9.008, 18.774], [2.711, 3.811, 20.847], [4.355, 9.961, 15.937], [6.252, 9.242, 22.992], [9.751, 9.245, 22.98], [9.73, 10.359, 19.203], [2.806, 10.318, 19.21], [1.043, 6.412, 18.794], [4.502, 6.575, 24.091], [2.746, 7.873, 24.461], [9.744, 2.625, 24.472], [7.998, 7.83, 22.501], [9.921, 5.177, 19.099], [2.805, 6.535, 20.696], [9.753, 5.436, 24.514], [4.501, 5.104, 22.701], [7.879, 0.974, 19.072], [9.752, 7.876, 24.451], [4.377, 2.568, 20.231], [4.498, 2.577, 22.511], [2.75, 9.242, 22.986], [5.78, 7.291, 16.394], [0.962, 9.222, 19.208], [1.051, 3.909, 18.846], [6.261, 8.926, 20.902], [7.856, 7.728, 20.458], [9.753, 0.181, 24.512], [6.252, 5.429, 24.515], [9.633, 6.532, 20.506], [0.9, 1.195, 18.532], [4.115, 7.997, 17.002], [2.747, 0.179, 24.515], [8.459, 8.524, 18.633], [8.001, 5.108, 22.699], [1.004, 7.83, 22.498], [6.249, 2.622, 24.465], [9.75, 3.993, 22.995], [6.275, 3.192, 20.735], [9.864, 1.281, 20.655], [8.637, 6.278, 17.823], [8.274, 6.908, 13.462], [2.475, 9.582, 17.232], [6.128, 0.748, 17.329], [0.713, 2.606, 14.618], [1.566, 6.402, 15.756], [7.03, 3.132, 16.939], [8.727, 9.634, 16.421], [5.836, 2.039, 15.241], [4.028, 6.542, 18.43], [9.72, 10.348, 17.085], [9.426, 2.736, 16.772], [0.504, 5.764, 15.659], [8.335, 3.143, 17.418], [6.134, 9.806, 13.17], [6.938, 8.358, 14.65], [10.046, 1.779, 12.304], [9.299, 5.023, 14.322], [8.4, 3.728, 18.684], [4.231, 0.975, 14.177], [6.061, 5.391, 17.997], [3.093, 10.402, 16.343], [8.677, 7.626, 17.579], [7.623, 2.297, 12.887], [6.766, 2.962, 15.516], [7.591, 10.142, 15.985], [8.892, 8.204, 16.355]]}, "run_times": ["melt and quench of 2 cells with the learned potential PET-MAD, 64 runs (171 atoms): 2,069 to 6,524 s each on 4 vCPUs (AMD EPYC, Intel Xeon).", "r²SCAN relaxation, 128 runs (171 atoms): 123 to 849 s each on 16 vCPUs (AMD EPYC, Intel Xeon).", "HSE06 single point, 4 runs (171 atoms): 473 to 707 s each on 16 vCPUs (AMD EPYC)."]}